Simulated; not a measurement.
{"formula": "Y2Mo3O12", "space_group": "Pbcn", "property": "relaxed structure and formation energy", "method": {"name": "r²SCAN", "program": "dft", "known_error": "On oxides and halides in our tests, it missed measured formation enthalpies by 0.07 eV per atom and volumes by 1% on average."}, "notes": ["The hull is built from a list of measured and predicted phases of these elements, in the same method. Most of those were relaxed by a learned potential and then loosely by DFT, which in a few left the potential's cell as it was.", "In our tests the cohesive energies of 22 transition metals missed by 0.4 eV per atom on average, and a compound carries its elements' errors in proportion.", "A label such as Mo1 counts that element's sites, in the structure's order.", "The formation energy is relative to hcp Y (ferromagnetic in r²SCAN, unlike the real metal; the moments lower it by about 40 meV per atom), bcc Mo and O₂ molecules.", "A real form can lie above another if it is made at high pressure or temperature. DFT can also misrank two forms, as r²SCAN puts rutile above anatase, and hcp Co above bcc.", "In a wide-gap oxide of Ti, V, Nb, Ta, Mo or W, the gap in r²SCAN is typically 0 to 15% below the measured edge of absorption, by our tests."], "structure": {"cell": {"a": 13.982, "b": 10.019, "c": 10.129}, "sites": [["Y", "8d", 0.118, 0.2491, 0.0327], ["Mo", "4c", 0, 0.9741, 0.25], ["Mo", "8d", 0.1433, 0.3924, 0.3837], ["O", "8d", 0.033, 0.3211, 0.4286], ["O", "8d", 0.0605, 0.1272, 0.8651], ["O", "8d", 0.0835, 0.0763, 0.1676], ["O", "8d", 0.1393, 0.4339, 0.9111], ["O", "8d", 0.1644, 0.361, 0.2149], ["O", "8d", 0.2354, 0.3212, 0.48]], "relaxed_in": "r²SCAN", "before_relaxation": {"source": "a calculated one from the Materials Project", "space_group": "Pbcn", "cell": {"a": 13.992, "b": 10.017, "c": 10.098}, "sites": [["Y", "8d", 0.1184, 0.2492, 0.0325], ["Mo", "4c", 0, 0.9729, 0.25], ["Mo", "8d", 0.1429, 0.3914, 0.386], ["O", "8d", 0.0323, 0.3217, 0.4316], ["O", "8d", 0.063, 0.1283, 0.8627], ["O", "8d", 0.0817, 0.0751, 0.1644], ["O", "8d", 0.1403, 0.4349, 0.9127], ["O", "8d", 0.1634, 0.3593, 0.2169], ["O", "8d", 0.2343, 0.3194, 0.4826]]}}, "values": {"formation_energy_eV_per_atom": -2.721, "energy_above_hull_meV_per_atom": 8, "cohesive_energy_eV_per_atom": 6.2, "band_gap_eV": 4.41, "gap_is_direct": false, "least_direct_gap_eV": 4.47, "density_g_per_cm3": 3.08, "volume_Å3_per_atom": 20.87, "magnetic_order": "none", "dimensions_of_bonding": 3, "is_polar": false, "nearest_neighbours_Å": {"Mo–O": 1.76, "Y–O": 2.23}, "neighbours": {"Y": "6 O at 2.23 to 2.26 Å [YO₆ octahedron, angles 87 to 96°]", "Mo1 and Mo2": "4 O at 1.76 Å [MoO₄ tetrahedron]", "O1, O2, O3, O4, O5 and O6": "1 Mo at 1.76 Å and 1 Y at 2.23 to 2.26 Å"}, "shortest_distances_of_other_pairs_Å": {"Y–Mo": 3.85}, "lowest_mixture_of_other_formulas": [{"formula": "Y2Mo4O15", "space_group": "P2_1/c", "share_of_atoms": 0.824, "formation_energy_eV_per_atom": -2.607, "structure_is_from": "the Materials Project"}, {"formula": "Y2MoO6", "space_group": "C2/c", "share_of_atoms": 0.176, "formation_energy_eV_per_atom": -3.21, "structure_is_from": "the Materials Project"}], "energy_above_that_mixture_meV_per_atom": -8}, "measured": ["Measured on Y2(MoO4)3 (tetragonal, P-421m): density 4.79 g/cm³.", "Measured on Y2Mo3O12 (phase not stated): optical gap 4.1 eV (undoped, sol-gel sample, absorbs water, optical absorption).", "Measured on Y2Mo3O12 (P-421m): volume 16.54 Å³/atom (293 K, diffraction)."], "notes_on_the_results": {"notes": ["DFT reaches this structure both by itself and after a learned potential has taken the relaxation's first steps. No distortion of lower symmetry was looked for, except any that an order of spins or orbitals brings, so the crystal may be unstable against one.", "The crystal lies 8 meV per atom above another structure of this formula, one built by analogy with a form of Sm₂Mo₃O₁₂, in space group C2/c. That structure has a formation energy of −2.729 eV per atom and 13.4 Å³ per atom, and is listed with 34 atoms in its primitive cell. On its own mesh of k-points, that structure's gap is 3.6 eV in r²SCAN.", "The relaxed crystal is itself among the listed phases, one from the Materials Project, and the Materials Project or the COD lists a sample in its space group.", "No moments survive from a start with parallel spins.", "The band gap is indirect, from Γ to the zone-boundary point k = (0, 0.5, 0). The least direct gap lies at the zone-boundary point k = (0, 0.5, 0). Here k is in the reciprocal axes of the conventional cell."]}, "run_times": {"relaxation_and_ground_state": ["The learned potential PET-MAD, first guess at the structure, which DFT may not use (68 atoms): 16 s on 4 vCPUs (Intel Xeon).", "r²SCAN single point, 3 runs (68 atoms): from 30 s (36 k-points) to 1.9 min (8 k-points, spin-polarised) on 16 vCPUs, summing to 3.3 min.", "r²SCAN relaxation, 2 runs (68 atoms): 1.8 min (4 k-points, 3 steps) and 2.4 min (8 k-points, 8 steps) on 16 vCPUs.", "r²SCAN single point with band energies, 3 runs (68 atoms, 8 k-points): from 27 s (bands at 7 k-points) to 2.3 min (bands at 33 k-points) on 16 vCPUs (AMD EPYC), summing to 3.8 min.", "Together these used 3.0 vCPU-hours."]}}